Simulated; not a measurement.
{"formula": "Y6Cu2Al", "space_group": "Immm", "property": "relaxed structure and formation energy", "method": {"name": "r²SCAN", "program": "dft", "known_error": "On alloys and other crystals with few anions or none in our tests, it missed measured formation enthalpies by 0.05 eV per atom and volumes by 1.5% on average. Its competing phases and elements may have used any of our builds. Put on one zero, their energies agreed within 0.13 meV per atom in nine of ten, but about one magnetic run in fifty ended in another state."}, "notes": ["A learned potential took the relaxation's first steps, and DFT finished it. No distortion of lower symmetry was looked for, except any that an order of spins or orbitals brings, so the crystal may be unstable against one.", "The hull is built from a list of measured and predicted phases of these elements, in the same method. Most of those were relaxed by a learned potential and then loosely by DFT, which in a few left the potential's cell as it was.", "In our tests the cohesive energies of 22 transition metals missed by 0.4 eV per atom on average, and a compound carries its elements' errors in proportion.", "The states at the Fermi level are averaged over about 0.1 eV.", "A label such as Y1 counts that element's sites, in the structure's order.", "The formation energy is relative to hcp Y (ferromagnetic in r²SCAN, unlike the real metal; the moments lower that metal by about 40 meV per Y atom), fcc Cu and fcc Al.", "Our list of phases has no other structure of this formula, so none was compared."], "structure": {"cell": {"a": 9.371, "b": 9.863, "c": 10.159}, "sites": [["Y", "8l", 0, 0.3095, 0.2395], ["Y", "8m", 0.1923, 0, 0.1736], ["Y", "8n", 0.281, 0.3191, 0], ["Cu", "4g", 0, 0.1685, 0], ["Cu", "4i", 0, 0, 0.3812], ["Al", "2b", 0, 0.5, 0.5], ["Al", "2d", 0.5, 0, 0.5]], "relaxed_in": "r²SCAN", "before_relaxation": {"source": "a calculated one from the Alexandria database", "space_group": "Immm", "cell": {"a": 9.405, "b": 9.82, "c": 10.173}, "sites": [["Y", "8l", 0, 0.3086, 0.2407], ["Y", "8m", 0.1957, 0, 0.1751], ["Y", "8n", 0.2785, 0.318, 0], ["Cu", "4g", 0, 0.1622, 0], ["Cu", "4i", 0, 0, 0.3808], ["Al", "2b", 0, 0.5, 0.5], ["Al", "2d", 0.5, 0, 0.5]]}}, "values": {"formation_energy_eV_per_atom": -0.216, "energy_above_hull_meV_per_atom": 4, "cohesive_energy_eV_per_atom": 4.23, "band_gap_eV": 0.0, "states_at_fermi_level_per_eV_per_atom": 0.76, "unenhanced_sommerfeld_coefficient_mJ_per_K2_per_mol_of_atoms": 1.79, "density_g_per_cm3": 4.86, "volume_Å3_per_atom": 26.08, "magnetic_order": "none", "dimensions_of_bonding": 3, "is_polar": false, "nearest_neighbours_Å": {"Cu–Cu": 2.41, "Y–Cu": 2.77, "Y–Al": 3.07}, "neighbours": {"Y1": "2 Cu at 2.80 and 3.38 Å, 2 Al at 3.07 and 3.25 Å and 8 Y at 3.55 to 3.61 Å", "Y2": "3 Cu (1 at 2.77 and 2 at 3.02 Å), 1 Al at 3.38 Å and 10 Y at 3.53 to 3.77 Å", "Y3": "3 Cu (2 at 2.97 and 1 at 3.02 Å), 2 Al at 3.18 and 3.76 Å and 9 Y at 3.57 to 3.77 Å", "Cu1": "8 Y (2 at 2.80 and 6 at 3.02 Å), 1 Al at 3.27 Å and 1 Cu at 3.32 Å", "Cu2": "1 Cu at 2.41 Å and 8 Y (2 at 2.77, 4 at 2.97 and 2 at 3.38 Å)", "Al1": "12 Y (4 at 3.25, 4 at 3.38 and 4 at 3.76 Å) [icosahedron]", "Al2": "8 Y (4 at 3.07 and 4 at 3.18 Å) and 2 Cu at 3.27 Å"}, "lowest_mixture_of_other_formulas": [{"formula": "YCu", "space_group": "Pnma", "share_of_atoms": 0.444, "formation_energy_eV_per_atom": -0.242, "structure_is_from": "the Materials Project"}, {"formula": "Y2Al", "space_group": "Pnma", "share_of_atoms": 0.333, "formation_energy_eV_per_atom": -0.336, "structure_is_from": "the Materials Project"}, {"formula": "Y", "share_of_atoms": 0.222}], "energy_above_that_mixture_meV_per_atom": 4}, "notes_on_the_results": {"notes": ["The relaxed crystal is itself among the listed phases, one from Alexandria.", "No lower state came from starting with parallel spins. The relaxation ended with a net 0.46 μB in its cell of 18 atoms, which counts as only a trace, so the final run had no spin."]}, "run_times": {"relaxation_and_ground_state": ["The learned potential PET-MAD, first guess at the structure, which DFT may not use (18 atoms): 12 s on 4 vCPUs (AMD EPYC).", "r²SCAN single point, 2 runs (18 atoms): 23 s (72 k-points, light settings) and 49 s (3×3×3 k-mesh, spin-polarised) on 4 vCPUs (AMD EPYC).", "r²SCAN single point, 3 runs (18 atoms): from 14 s (192 k-points) to 17 s (72 k-points, spin-polarised, light settings) on 16 vCPUs (AMD EPYC), summing to 46 s.", "r²SCAN relaxation (18 atoms, 96 k-points, spin-polarised, 6 steps): 65 s on 16 vCPUs (AMD EPYC).", "r²SCAN single point with band energies (18 atoms, 96 k-points, bands at 107 k-points): 17 s on 16 vCPUs (AMD EPYC).", "Together these used 40 vCPU-minutes."]}}